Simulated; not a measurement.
{"formula": "C8H8AgF3N4O3S", "space_group": "P-1", "property": "refractive index and optical absorption", "method": {"name": "r²SCAN+rVV10 by independent particles, moved to HSE06's gap, without excitons, local fields, phonons or spin–orbit coupling", "program": "dft", "known_error": "In our tests on 54 crystals with direct gaps over 1.2 eV, it missed the refractive index measured below the gap by 3% on average, while Abbe numbers were about a quarter too high, and absorption near the edge was often only half the measured."}, "notes": ["Local fields would lower the index and the absorption most for light polarised perpendicular to its chains.", "The onsets share the error of HSE06's gap. In our tests on 80 compounds of Cu or Ag, HSE06 missed the measured gap by 0.35 eV on average, and was usually too narrow.", "Coordinates of k are in the reciprocal axes of the conventional cell.", "The remaining notes are on the crystal's structure and ground state.", "r²SCAN+rVV10 puts Cu's and Ag's filled d levels too high, so such a compound's gap is typically 0.6 to 1.1 eV too narrow, and can close."], "values": {"refractive_index_at_long_wavelengths": 1.71, "electronic_permittivity": 2.94, "refractive_index_at_589_nm": 1.75, "refractive_index_at_589_nm_by_polarisation": {"at 38° from b": 1.56, "at 26° from c": 1.81, "at 47° from a": 1.86}, "birefringence_at_long_wavelengths": 0.265, "birefringence_at_589_nm": 0.294, "abbe_number": 29, "onset_of_direct_absorption_at_1_per_μm_eV": 3.75, "onset_above_band_gap_eV": 0.07, "onset_of_direct_absorption_at_10_per_μm_eV": 3.77, "direct_absorption_at_589_nm_per_μm": 0, "efficiency_of_an_ideal_solar_cell_0.5_μm_thick_by_direct_absorption_percent": 0.3}, "structure": {"cell": {"a": 8.232, "b": 8.414, "c": 9.093, "alpha": 95.04, "beta": 94.44, "gamma": 113.76}, "sites": [["Ag", "2i", 0.1924, 0.1024, 0.0358], ["C", "2i", 0.0119, 0.8984, 0.2764], ["C", "2i", 0.0871, 0.7393, 0.6348], ["C", "2i", 0.1181, 0.8503, 0.5139], ["C", "2i", 0.2406, 0.318, 0.7574], ["C", "2i", 0.233, 0.5797, 0.1479], ["C", "2i", 0.2708, 0.997, 0.5058], ["C", "2i", 0.2913, 0.0887, 0.3814], ["C", "2i", 0.4572, 0.248, 0.377], ["O", "2i", 0.2426, 0.8193, 0.9837], ["O", "2i", 0.4719, 0.9009, 0.1982], ["O", "2i", 0.4795, 0.7123, 0.9795], ["N", "2i", 0.0113, 0.1938, 0.6036], ["N", "2i", 0.1353, 0.1791, 0.8213], ["N", "2i", 0.1623, 0.0378, 0.266], ["N", "2i", 0.1728, 0.334, 0.6256], ["H", "2i", 0.0472, 0.2954, 0.3342], ["H", "2i", 0.0969, 0.6165, 0.5971], ["H", "2i", 0.1862, 0.8055, 0.7314], ["H", "2i", 0.3695, 0.4111, 0.8112], ["H", "2i", 0.3767, 0.0418, 0.5978], ["H", "2i", 0.4299, 0.3636, 0.4029], ["H", "2i", 0.4367, 0.7445, 0.5396], ["H", "2i", 0.5013, 0.2508, 0.2668], ["S", "2i", 0.3731, 0.7768, 0.0684], ["F", "2i", 0.1199, 0.6129, 0.2311], ["F", "2i", 0.1375, 0.4476, 0.0422], ["F", "2i", 0.3344, 0.5263, 0.2369]], "relaxed_in": "r²SCAN+rVV10", "starting_structure": "a measured one from the Crystallography Open Database"}, "ground_state": {"method": "r²SCAN+rVV10", "program": "dft", "energy_above_hull_meV_per_atom": 277, "magnetic_order": "none"}, "notes_on_the_results": {"notes": ["Every transition is moved up by 1.18 eV, which makes the least direct gap 3.75 eV, as in HSE06. The band gap in HSE06 is 3.68 eV, and without phonons nothing is absorbed between the two.", "The transition across r²SCAN+rVV10's least direct gap, at a point near k = (0.28, 0.34, −0.54), is weak: its Kane energy 2|p|²/m is 0.12 eV, as a mean over polarisations. The first transition at that point whose mean Kane energy is 1 eV or more lies 2.05 eV higher. But absorption is strong just above that gap, so the transition across the least direct gap doesn't describe the edge.", "Some polarisation reaches 1 per μm at 3.75 eV, and each has done so by 4.79 eV. But they don't all reach it at once until 5.04 eV.", "Up to 11 eV, the mean ε₂, smoothed by 0.1 eV, has 5 peaks, of which the lowest in energy and the most prominent are 0.82 at 4.9 eV, 3.7 at 5.6 eV, 2.9 at 6.7 eV and 1.6 at 7.7 eV.", "The remaining notes are on the crystal's structure and ground state.", "Its volume ends 5% smaller than in the measured structure from which it began. The calculation leaves out thermal and zero-point expansion."]}, "run_times": {"this_property": ["HSE06 single point with band energies (56 atoms, 3×3×3 k-mesh, bands at 8 k-points): 55 s on 32 vCPUs (AMD EPYC).", "r²SCAN+rVV10 single point with independent-particle optics (56 atoms, 36 k-points, 261 bands, k·p interpolation between the k-points): 63 s on 16 vCPUs (AMD EPYC).", "r²SCAN+rVV10 single point with independent-particle optics (56 atoms, 36 k-points, 1 k-point for the optics, 79 empty bands): 38 s on 16 vCPUs (AMD EPYC).", "Together these used 56 vCPU-minutes."]}}